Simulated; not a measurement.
{"formula": "Fe3Ga", "space_group": "Fm-3m", "property": "the elastic constants, and the bulk, shear and Young's moduli", "method": {"name": "small strains, starting from the crystal as relaxed in PBEsol", "program": "our DFT code", "run_in": "PBEsol", "as_run": ["Our DFT code strained the relaxed crystal, in PBEsol."], "in_general": "The cell is strained slightly along each independent direction, its atoms are relaxed, and the elastic constants are read from the stresses, in the ground state's own method and magnetic order. The moduli are Hill's means for a dense polycrystal at 0 K. They say how a perfect crystal gives at first, and nothing of when it yields or breaks. Our DFT code, VASP or ABINIT gives the forces and stresses, and our own scripts fit the constants to them. Outside our DFT code they also relax the atoms, and they correct VASP's stress for its cutoff.", "caveats": ["Fe–Ga crystals of this composition are usually body-centred cubic, and only partly ordered. This is their fully ordered form, in Fm-3m, with the same cubic axes."]}, "notes": ["Our DFT code strained the relaxed crystal, in PBEsol."], "caution": "Some of these results are doubtful; see the notes after them.", "values": {"bulk_modulus_in_GPa": 206, "shear_modulus_in_GPa": 75, "Young's_modulus_in_GPa": 201}, "structure": {"cell": {"a": 5.666}, "sites": [["Fe", "4a", 0, 0, 0], ["Fe", "8c", 0.25, 0.25, 0.25], ["Ga", "4b", 0.5, 0.5, 0.5]], "relaxed_in": "PBEsol", "starting_structure": "a calculated one from the Materials Project"}, "notes_on_the_results": {"notes": ["Elastic constants in GPa (atoms relaxed under strains of about 2%): C₁₁ = 238, C₁₂ = 190, C₄₄ = 154.", "A polycrystal, by Hill's mean: bulk modulus 206 GPa, shear modulus 75.1 GPa, Young's modulus 201 GPa, Poisson's ratio 0.34. The crystal is so anisotropic that the mean is only a rough guide, since Reuss's and Voigt's bounds put the shear modulus between 48.4 and 102 GPa."]}, "run_times": {"this_calculation": ["Our DFT code, PBEsol relaxation in a fixed cell for the elastic constants, 3 runs (4 atoms, 18×18×18 k-mesh, spin-polarised): from 4 s (1 step) to 44 s (3 steps) on 16 vCPUs (AMD EPYC), summing to 76 s."]}}